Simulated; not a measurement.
{"material": "amorphous SiO₂/largely crystalline HfO₂ with an oxide layer of 50% Be and 50% Sn", "family": "dipole layers between amorphous silica and largely crystalline hafnia", "design": {"dopant": "Sn", "codopant": "Be", "share": 50}, "added_cations_1e14_per_cm2": {"Be": 3.63, "Sn": 3.63}, "method": "Learned potentials made this structure. NEP89 quenched the two films, and PET-MAD relaxed them, and then, with every mass set to 25 u, melted the middle of the stack at 5000 K, held it at 3200 K for 4.5 ps, cooled it to 1400 K in 9 ps and then to 100 K, and relaxed it. r²SCAN at 500 eV (PAW, Γ point, dipole correction) then relaxed it for up to 12 steps, towards 0.12 eV/Å. Atoms tagged 0 stayed where the potentials put them, and those tagged 2 moved as one body. The undoped stacks' and crystalline oxides' values were calculated beforehand in the DFT code, with the same PAW files. A threshold shift is the vacuum step of a blank, which is the same stack with a layer of HfO₂, less this stack's.", "check_against_measurements": "This method missed its check: for six elements, differences between mean shifts were 0.32 V off, where 0.25 was allowed and predicting no change gives 0.44. That supports a large change's direction, and not its size. The other quantities are unchecked. No measured shift was compared for Be. No measured shift was compared for Sn.", "limits": "There is no silicon channel, gate metal or fixed charge, and the layer was put at the interface by hand. The potentials have no explicit long-range electrostatics. PET-MAD's energies favour large dipoles more than r²SCAN's do, so it probably exaggerates differences between layers. The slab's free faces can set its gap. The melt's height is fixed by an assumed volume for each oxide, which the added thickness mostly repeats.", "note": "This is one small glass. Its step scatters from glass to glass by 0.6 to 1.2 V, depending on the layer, so only the mean of many is a prediction. A state's shares are as the DFT code divides it among the atoms, and another division would give other shares.", "zero_of_the_shifts": "The blank only adds HfO₂ to HfO₂, which should shift nothing, yet its vacuum step lies 0.26 ± 0.05 V from that of the stack with no layer, for an unknown cause. So the zero of these shifts is unsure by about that much, and those from the blank were mostly more negative than the measured ones.", "threshold_shift_of_all_cells_V": {"mean": -0.002, "standard_error": 0.074, "cells": 120, "mean_from_the_stack_with_no_layer": 0.257}, "r2SCAN": {"vacuum_step_hafnia_less_silica_eV": -1.884, "slab_gap_eV": 1.707, "highest_filled_state_shares": {"O": 0.95, "Si": 0.03, "Hf": 0.0, "Sn": 0.0, "Be": 0.01}, "lowest_empty_state_shares": {"O": 0.54, "Si": 0.0, "Hf": 0.02, "Sn": 0.43, "Be": 0.01}, "threshold_shift_V": -0.044, "largest_force_left_eV_per_angstrom": 0.775, "dopants": {"Be": {"effective_coordination_number": 3.39, "oxygen_bond_angstrom": 1.592, "share_of_its_oxygens_on_Si": 0.3, "share_of_its_oxygens_on_Hf": 0.5}, "Sn": {"effective_coordination_number": 4.59, "oxygen_bond_angstrom": 2.023, "share_of_its_oxygens_on_Si": 0.06, "share_of_its_oxygens_on_Hf": 0.75}}, "Si_O_Si_bridges": 47, "oxygens_on_one_Si": 3, "O_O_bonds": 0}, "structure_from_the_learned_potentials": {"cell_angstrom": [10.5, 10.5, 28.0], "elements": "O O O O Si O O Si Si Si O O Si O O O O Si Si O O O O O Si Si O Si O O O O O Si Si Si O Si Si Si Si O O O O O O Si O O O O O O O O O O Si Si Si O O Si O O Si O O O Si O O O O O Hf O O Hf O O O O Hf O O O O O O O Hf O Hf O Hf O O Hf O O Hf Hf Hf Hf O Hf Hf O O Hf O O Hf O O O O O O Hf Hf O Hf O O O O O Hf Hf Hf O O Hf O Hf O O Hf O O O Sn Be O Sn Be Be Sn O O Sn O O O O O Be O O O O", "tags": "10110100000110001001000101100101011111111000110110010101111011101001000121111222212212211111221112221112111221121212212121112112121222221221122211111111111111111111", "positions_angstrom": [[1.804, 6.395, 10.376], [8.428, 9.501, 7.151], [1.262, 2.364, 9.326], [3.675, 6.856, 11.799], [6.46, 1.243, 5.675], [8.346, 7.524, 11.594], [7.334, 5.438, 5.392], [0.918, 10.482, 6.189], [5.293, 10.36, 7.92], [8.407, 6.592, 5.85], [3.147, 2.494, 5.758], [8.574, 5.116, 12.339], [7.112, 8.169, 10.806], [2.041, 4.934, 5.728], [6.105, 4.55, 7.642], [6.341, 0.931, 7.267], [5.159, 10.326, 9.505], [0.314, 2.493, 8.002], [7.405, 8.448, 7.847], [1.979, 9.518, 9.791], [0.814, 1.424, 6.912], [8.409, 8.034, 5.02], [5.873, 8.886, 7.458], [4.588, 5.088, 9.924], [0.693, 5.272, 6.596], [5.24, 10.345, 11.127], [5.525, 1.379, 11.558], [3.574, 0.929, 5.803], [9.287, 2.164, 8.395], [5.36, 2.69, 9.284], [3.861, 0.274, 7.279], [3.837, 9.902, 11.708], [2.281, 0.068, 5.291], [0.588, 9.385, 8.972], [1.945, 6.828, 11.992], [9.402, 6.252, 11.558], [6.869, 6.216, 14.908], [0.581, 6.484, 9.347], [9.118, 1.286, 9.752], [7.13, 4.405, 12.408], [2.266, 9.792, 11.378], [7.872, 6.982, 7.342], [10.147, 10.115, 5.24], [5.003, 0.852, 5.005], [6.455, 9.397, 11.647], [10.44, 7.963, 9.273], [0.218, 3.897, 7.261], [6.376, 2.209, 10.457], [1.591, 0.754, 11.594], [9.927, 5.966, 5.825], [1.153, 6.205, 7.824], [5.927, 7.161, 10.43], [7.592, 0.254, 5.014], [1.783, 8.519, 12.264], [3.555, 4.084, 7.769], [7.535, 1.163, 9.974], [5.821, 5.362, 12.28], [7.1, 3.472, 11.089], [0.99, 2.137, 10.953], [6.264, 4.364, 6.01], [4.917, 6.114, 11.147], [9.97, 10.437, 9.478], [9.801, 5.706, 10.038], [4.898, 4.13, 8.682], [1.064, 0.223, 14.548], [6.743, 2.852, 5.56], [3.355, 4.049, 6.143], [9.85, 2.002, 11.016], [0.94, 9.397, 7.393], [4.732, 4.597, 5.454], [8.635, 9.6, 5.542], [7.657, 8.695, 9.396], [4.554, 9.553, 21.18], [4.974, 7.72, 15.607], [8.795, 2.486, 17.663], [5.796, 2.41, 17.28], [9.388, 4.52, 17.288], [7.322, 0.806, 22.939], [2.025, 9.551, 20.974], [0.782, 2.553, 22.562], [7.322, 7.809, 22.951], [5.166, 4.632, 15.576], [7.322, 4.302, 22.946], [4.879, 4.307, 22.988], [4.558, 0.862, 17.82], [4.879, 7.801, 22.991], [4.558, 2.555, 21.175], [8.41, 7.867, 19.381], [8.442, 0.767, 19.408], [8.369, 4.408, 19.301], [3.118, 4.306, 19.305], [3.155, 7.675, 19.066], [6.027, 2.554, 22.568], [9.801, 9.552, 21.182], [4.539, 4.161, 17.406], [0.266, 6.18, 17.283], [7.136, 2.609, 18.856], [4.88, 0.806, 22.991], [7.274, 6.062, 20.99], [6.026, 9.553, 22.572], [0.222, 6.689, 12.323], [5.894, 4.261, 18.999], [0.691, 2.172, 15.015], [0.777, 6.054, 22.564], [1.825, 2.527, 18.78], [9.737, 0.728, 17.789], [0.666, 0.719, 19.192], [3.439, 7.803, 21.459], [6.022, 6.054, 22.572], [2.762, 5.369, 16.967], [2.157, 3.464, 14.386], [8.686, 7.805, 21.473], [0.762, 1.889, 16.972], [7.272, 9.555, 20.986], [6.886, 6.098, 18.917], [4.556, 6.055, 21.172], [10.135, 4.307, 22.993], [7.914, 4.043, 15.976], [2.076, 7.806, 22.938], [5.932, 0.873, 19.299], [9.802, 6.057, 21.178], [1.73, 5.907, 18.732], [7.062, 9.636, 18.901], [0.59, 4.129, 18.713], [3.442, 4.304, 21.456], [9.436, 8.043, 15.475], [3.272, 2.479, 17.37], [2.029, 2.556, 20.974], [0.647, 7.809, 19.102], [2.076, 4.3, 22.931], [1.824, 9.48, 18.826], [3.444, 0.804, 21.457], [8.69, 4.306, 21.471], [10.136, 0.805, 22.991], [9.805, 2.557, 21.179], [0.781, 9.551, 22.563], [2.169, 5.601, 13.203], [8.693, 0.805, 21.468], [2.076, 0.801, 22.927], [5.907, 7.956, 19.097], [9.606, 7.824, 17.68], [2.026, 6.06, 20.978], [10.133, 7.802, 22.995], [7.278, 2.559, 20.984], [0.677, 8.935, 15.12], [8.21, 3.081, 14.791], [1.559, 3.359, 11.766], [1.686, 5.442, 15.245], [2.099, 4.053, 12.964], [6.724, 4.626, 15.095], [7.21, 8.173, 14.753], [0.12, 4.258, 15.625], [8.223, 6.262, 17.425], [4.54, 8.09, 17.503], [8.469, 9.638, 17.438], [5.326, 6.149, 17.521], [1.883, 7.433, 15.221], [0.494, 9.486, 17.167], [7.074, 3.615, 13.803], [5.474, 6.223, 15.7], [5.765, 9.798, 17.291], [9.31, 2.064, 14.647], [3.195, 0.796, 19.368], [3.226, 9.691, 17.362]]}, "structure_after_r2SCAN": {"cell_angstrom": [10.5, 10.5, 28.0], "elements": "O O O O Si O O Si Si Si O O Si O O O O Si Si O O O O O Si Si O Si O O O O O Si Si Si O Si Si Si Si O O O O O O Si O O O O O O O O O O Si Si Si O O Si O O Si O O O Si O O O O O Hf O O Hf O O O O Hf O O O O O O O Hf O Hf O Hf O O Hf O O Hf Hf Hf Hf O Hf Hf O O Hf O O Hf O O O O O O Hf Hf O Hf O O O O O Hf Hf Hf O O Hf O Hf O O Hf O O O Sn Be O Sn Be Be Sn O O Sn O O O O O Be O O O O", "tags": "10110100000110001001000101100101011111111000110110010101111011101001000121111222212212211111221112221112111221121212212121112112121222221221122211111111111111111111", "positions_angstrom": [[1.806, 6.466, 10.349], [8.428, 9.501, 7.151], [1.236, 2.428, 9.362], [3.72, 6.948, 11.73], [6.46, 1.243, 5.675], [8.442, 7.593, 11.625], [7.334, 5.438, 5.392], [0.918, 10.482, 6.189], [5.293, 10.36, 7.92], [8.407, 6.592, 5.85], [3.147, 2.494, 5.758], [8.545, 5.151, 12.322], [7.163, 8.158, 10.825], [2.041, 4.934, 5.728], [6.105, 4.55, 7.642], [6.341, 0.931, 7.267], [5.137, 10.307, 9.512], [0.314, 2.493, 8.002], [7.405, 8.448, 7.847], [1.967, 9.417, 9.81], [0.814, 1.424, 6.912], [8.409, 8.034, 5.02], [5.873, 8.886, 7.458], [4.544, 5.11, 9.901], [0.693, 5.272, 6.596], [5.25, 10.328, 11.127], [5.575, 1.357, 11.559], [3.574, 0.929, 5.803], [9.287, 2.164, 8.395], [5.337, 2.693, 9.306], [3.861, 0.274, 7.279], [3.829, 9.93, 11.732], [2.281, 0.068, 5.291], [0.576, 9.361, 8.958], [1.988, 6.853, 11.942], [9.428, 6.269, 11.569], [6.867, 6.152, 14.493], [0.567, 6.495, 9.323], [9.097, 1.258, 9.719], [7.139, 4.355, 12.342], [2.275, 9.808, 11.352], [7.872, 6.982, 7.342], [10.147, 10.115, 5.24], [5.003, 0.852, 5.005], [6.433, 9.348, 11.666], [10.392, 7.953, 9.248], [0.218, 3.897, 7.261], [6.392, 2.18, 10.421], [1.576, 0.749, 11.519], [9.927, 5.966, 5.825], [1.153, 6.205, 7.824], [6.063, 7.043, 10.502], [7.592, 0.254, 5.014], [1.775, 8.575, 12.362], [3.555, 4.084, 7.769], [7.515, 1.11, 9.917], [5.73, 5.177, 12.249], [7.182, 3.42, 11.036], [0.917, 2.129, 10.954], [6.264, 4.364, 6.01], [4.934, 6.082, 11.138], [9.992, 10.433, 9.48], [9.837, 5.692, 10.071], [4.898, 4.13, 8.682], [1.164, 0.388, 14.237], [6.743, 2.852, 5.56], [3.355, 4.049, 6.143], [9.791, 1.963, 11.02], [0.94, 9.397, 7.393], [4.732, 4.597, 5.454], [8.635, 9.6, 5.542], [7.648, 8.693, 9.404], [4.621, 9.748, 20.875], [5.515, 7.998, 15.353], [8.969, 2.738, 17.569], [5.854, 2.608, 17.009], [9.454, 4.696, 17.047], [7.39, 1.002, 22.635], [2.092, 9.747, 20.669], [0.85, 2.749, 22.257], [7.389, 8.005, 22.646], [5.13, 4.761, 15.314], [7.389, 4.498, 22.641], [4.946, 4.503, 22.683], [4.623, 1.057, 17.535], [4.946, 7.997, 22.686], [4.625, 2.751, 20.87], [8.502, 8.036, 19.072], [8.521, 0.892, 19.033], [8.424, 4.774, 18.922], [3.183, 4.522, 19.011], [3.24, 7.862, 18.748], [6.094, 2.749, 22.264], [9.868, 9.748, 20.878], [4.541, 4.33, 17.195], [0.252, 6.354, 17.066], [7.184, 2.816, 18.564], [4.947, 1.001, 22.686], [7.34, 6.258, 20.686], [6.093, 9.748, 22.267], [0.267, 6.677, 12.352], [5.949, 4.49, 18.717], [0.69, 2.298, 14.735], [0.844, 6.249, 22.26], [1.844, 2.668, 18.5], [9.757, 0.932, 17.314], [0.679, 0.867, 18.776], [3.506, 7.999, 21.155], [6.089, 6.25, 22.267], [2.788, 5.556, 16.73], [2.241, 3.565, 14.377], [8.753, 8.001, 21.168], [0.9, 2.05, 16.645], [7.339, 9.75, 20.682], [6.935, 6.313, 18.635], [4.623, 6.251, 20.867], [10.202, 4.503, 22.688], [7.824, 4.154, 15.918], [2.143, 8.002, 22.633], [5.994, 1.086, 19.011], [9.869, 6.253, 20.874], [1.792, 6.085, 18.503], [7.152, 9.845, 18.621], [0.66, 4.304, 18.406], [3.509, 4.5, 21.152], [9.462, 8.211, 15.055], [3.334, 2.668, 17.141], [2.096, 2.752, 20.669], [0.75, 8.034, 18.862], [2.143, 4.496, 22.626], [1.906, 9.7, 18.508], [3.511, 0.999, 21.152], [8.757, 4.501, 21.167], [10.202, 1.001, 22.686], [9.872, 2.753, 20.874], [0.848, 9.747, 22.259], [2.285, 5.614, 13.085], [8.76, 1.0, 21.164], [2.142, 0.997, 22.623], [5.983, 8.142, 18.84], [9.78, 8.072, 17.494], [2.093, 6.256, 20.673], [10.2, 7.997, 22.69], [7.345, 2.755, 20.68], [0.787, 9.07, 14.625], [8.181, 3.027, 14.858], [1.41, 3.27, 11.936], [1.687, 5.521, 15.058], [2.182, 4.064, 12.916], [6.688, 4.588, 14.901], [7.555, 7.793, 15.201], [0.027, 4.416, 15.276], [8.163, 6.702, 16.933], [4.66, 8.305, 17.266], [8.492, 9.74, 17.045], [5.345, 6.37, 17.165], [1.851, 7.535, 15.087], [0.568, 9.609, 16.766], [7.145, 3.514, 13.737], [5.519, 6.292, 15.38], [5.844, 9.996, 17.04], [9.219, 1.901, 15.023], [3.232, 0.935, 19.044], [3.318, 9.834, 17.006]]}, "run_times": ["melt and quench of 2 cells with the learned potential PET-MAD, 64 runs (164 atoms): 2,167 to 7,486 s each on 4 vCPUs (AMD EPYC, Intel Xeon).", "r²SCAN relaxation, 128 runs (164 atoms): 135 to 988 s each on 16 vCPUs (AMD EPYC, Intel Xeon).", "HSE06 single point, 4 runs (164 atoms): 730 to 1,393 s each on 16 vCPUs (AMD EPYC, Intel Xeon)."]}